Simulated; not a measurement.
{"formula": "FePd6Au2", "space_group": "C2/m", "property": "magnetocrystalline anisotropy and orbital moments", "method": {"name": "r²SCAN with spin–orbit coupling, in the projected form, by second variation, summed by tetrahedra", "program": "dft", "known_error": "On 20 ferromagnetic metals in our tests, given their measured structures and orders, it had the measured easy direction for 16 and the anisotropy constant within a factor of two for 10, but another order can reverse its sign. r²SCAN has no unique form for spins that can tilt. On 60 random magnets with small cells, in the DFT code but with smearing, older PAW data and coarser k-meshes, the spin–orbit part in its multicollinear form, which we trust less, differed from the projected form's by a median of 21%, and had the other sign for 6. In the projected form, second variation came within 10% of self-consistent runs for 56 of the 58 of those that had both."}, "notes": ["The anisotropy field is 2K/M, the magnetic hardness is √(K/μ₀M²), and the bound on the energy product is for a coercivity as large as that field.", "With so heavy an element, second variation can be a third off a self-consistent result.", "The anisotropy is for 0 K, and includes the dipolar energy. We haven't tested the orbital moments against measurements.", "An element's sites are numbered as they come in the structure.", "The remaining notes are on the crystal's structure and ground state.", "r²SCAN puts the magnetic metals Cr, Fe and Co too low in energy beside many of their compounds, so one that has been made can seem unstable, most of all where that element is among its competing phases.", "r²SCAN can give a metal moments that are too large, or that the real one lacks, and can choose the wrong order."], "values": {"anisotropy_constant_MJ_per_m3": 0.13, "anisotropy_energy_meV_per_magnetic_atom": 0.11, "easy_axis": "a", "hard_axis": "[0.28 0 1]", "direction_is_clear_of_the_k_point_error": true, "anisotropy_field_T": 0.78, "magnetic_hardness_parameter": 0.95, "bound_on_the_energy_product_kJ_per_m3": 37, "spin_magnetisation_T": 0.43, "orbital_moments_μB": {"spins along a": {"Fe": 0.046, "Pd1": 0.034, "Pd2": 0.027, "Pd3": 0.026, "Au": 0.028}, "spins along b": {"Fe": 0.06, "Pd1": 0.028, "Pd2": 0.029, "Pd3": 0.028, "Au": 0.024}}}, "structure": {"cell": {"a": 8.744, "b": 3.96, "c": 8.309, "beta": 107.43}, "sites": [["Fe", "2a", 0, 0, 0], ["Pd", "4i", 0.0005, 0, 0.6722], ["Pd", "4i", 0.3346, 0, 0.1074], ["Pd", "4i", 0.335, 0, 0.4446], ["Au", "4i", 0.3343, 0, 0.7793]], "relaxed_in": "r²SCAN", "starting_structure": "a calculated one from the Alexandria database"}, "ground_state": {"method": "r²SCAN", "program": "dft", "energy_above_hull_meV_per_atom": 19, "magnetic_order": "ferromagnetic"}, "notes_on_the_results": {"notes": ["Spin–orbit coupling is added to the collinear state by second variation. In r²SCAN the spin moments within atomic spheres are Fe 3.61, Pd1 0.25, Pd2 0.29, Pd3 0.23, Au 0.06 μB.", "The easiest direction is a. Spins along b cost 0.115 meV per magnetic atom more, and along [0.28 0 1], the hardest, 0.734. The barrier between the first two is K = 0.134 MJ/m³, to within about 0.013 from the k-points and how they are summed.", "In meV per magnetic atom, the energy along b less that along a is made of +0.141 from spin–orbit coupling in second variation with smearing, −0.021 from removing the smearing and −0.005 from the dipolar fields between the atoms (without a sample's shape). Half the change in each element's spin–orbit energy is Fe −0.184, Pd +0.083, Au +0.257. That splits what two elements cause together equally between them, and would add up to the first part if second order were exact.", "Orbital moments are means over a site's atoms, projected on orthogonalised (Löwdin) atomic orbitals, in second variation, and positive where parallel to the atom's spin.", "The dipolar part is summed over the spin density of the run without spin–orbit coupling. It leaves out each atom's field on itself, taking an atom to be all the points that lie nearest to it.", "In its projected form, r²SCAN sees the spin density only along the direction that is being tested, so a tilt of the spins away from that direction has no exchange field.", "The finest k-mesh has 2,400 points. The directions' energies are summed on it by tetrahedra, which have no smearing but converge more slowly with the k-mesh. The density, the spin and orbital moments and the elements' shares have a Gaussian smearing of 0.1 eV. The PAW data and the cutoff, of 561 eV, are the defaults of the DFT code."]}, "run_times": {"this_property": ["r²SCAN single point (9 atoms, 300 k-points, spin-polarised): 50 s on 8 vCPUs (Intel Xeon).", "NumPy and SciPy, dipolar sum over the spin density: 6 s on 8 vCPUs (Intel Xeon).", "r²SCAN single point with force-theorem magnetic anisotropy, continued from the converged state, 2 runs (9 atoms, 300 k-points, spin-polarised): 2.0 min and 8.8 min (2,400-point k-mesh for the non-self-consistent bands) on 8 vCPUs (Intel Xeon).", "Together these used 93 vCPU-minutes."]}}